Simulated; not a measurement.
{"formula": "LaNiRhAl2", "space_group": "P4/nmm", "property": "orbital make-up of the electronic states", "method": {"name": "r²SCAN, with Löwdin's projections of the states", "program": "our DFT code", "known_error": "In our tests on 61 crystals, our DFT code and VASP agreed within 0.05 eV on a centre and 1 point on a share nine times in ten, but another choice of orbitals often changes a share by 10 to 60% of itself, and typically moves a centre by 0.1 eV, or by 0.3 for an early metal's d and 0.7 for a metal's p."}, "notes": ["Our DFT code projects the states on free atoms' orbitals, made orthogonal by Löwdin's method, and our own script averages over energy, so counts and shares are approximate.", "A shell's centre is the mean energy of the middle 80% of its filled states, over all its element's atoms, and its marks are the means around their 10% and 90% points. Its count includes its share of the bonds, so a formally empty shell has one too.", "Energies are from the Fermi level, and states are counted down to −12 eV, or −17 for La 5d and Al 3p. A shell may have gaps between its marks, so its centre is a mean and needn't be a level. Weight in a distant band can pull a mark far out, and the centre too.", "Densities of states are of both spins, and are converged to about 5%, except beside narrow peaks and in dips. Those at the Fermi level are averaged over about 0.1 eV, so beside a steep edge they take in its tail.", "The rest of the states lies in shells that aren't named, such as most elements' outer s, or in no orbital, as between the atoms. Most metals' empty p shells aren't projected on, so their neighbours' counts and shares take in part of that weight.", "The d shell of La is wide enough to take in part of the neighbours' states, so its weight in the filled states and at the Fermi level can be too high.", "The f shell of La is empty in the free atom, so its count is mixed in from other states, and its weight in the filled states and at the Fermi level depends much on the projection."], "values": {"filled_shells": {"La 5d": {"electrons_per_atom": 2.2, "centre_eV": -2.52, "lower_mark_eV": -5.8, "upper_mark_eV": -0.3}, "La 4f": {"electrons_per_atom": 0.2, "centre_eV": -1.77, "lower_mark_eV": -4.0, "upper_mark_eV": -0.2}, "Ni 3d": {"electrons_per_atom": 8.9, "centre_eV": -1.8, "lower_mark_eV": -2.7, "upper_mark_eV": -1.0}, "Rh 4d": {"electrons_per_atom": 8.5, "centre_eV": -2.67, "lower_mark_eV": -4.3, "upper_mark_eV": -1.5}, "Al 3p": {"electrons_per_atom": 2.1, "centre_eV": -2.75, "lower_mark_eV": -7.2, "upper_mark_eV": -0.4}}, "states_at_the_fermi_level_per_eV_per_atom": 0.54, "mean_states_per_eV_per_atom_in_ranges_from_the_fermi_level": {"−1.5 to 0 eV": 0.68, "−0.3 to 0 eV": 0.66, "0 to 0.3 eV": 0.5, "0 to 1.5 eV": 0.54}, "shares_at_the_fermi_level_percent": {"Al 3p": 33, "La 5d": 30, "Ni 3d": 17, "Rh 4d": 8, "La 4f": 2, "the rest": 10}, "states_at_the_fermi_level_per_eV_per_atom_of_its_element": {"La 5d": 0.81, "La 4f": 0.068, "Ni 3d": 0.46, "Rh 4d": 0.22, "Al 3p": 0.45}}, "structure": {"origin_choice": 2, "cell": {"a": 4.294, "c": 9.845}, "sites": [["La", "2c", 0.25, 0.25, 0.2454], ["Ni", "2c", 0.25, 0.25, 0.6263], ["Rh", "2a", 0.75, 0.25, 0], ["Al", "2b", 0.75, 0.25, 0.5], ["Al", "2c", 0.25, 0.25, 0.8761]], "relaxed_in": "r²SCAN", "starting_structure": "a calculated one from the Open Quantum Materials Database"}, "ground_state": {"method": "r²SCAN", "program": "our DFT code", "energy_above_hull_meV_per_atom": 48, "magnetic_order": "none"}, "notes_on_the_results": {"notes": ["Within 1.5 eV of the Fermi level the density of states, per eV and atom and averaged over about 0.1 eV, is highest (2.07) at the lower end of that range. Within 1.5 eV of the Fermi level it is lowest (0.37) at the upper end of that range."]}, "run_times": {"this_property": ["Our DFT code, r²SCAN single point with density of states (10 atoms, 256 k-points, 1,575-point k-mesh for the density of states): 16 s on 16 vCPUs (AMD EPYC)."]}}